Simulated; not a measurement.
{"material": "amorphous Al₀.₆B₀.₄O₁.₀₉N₀.₂₇ on 4H-SiC", "family": "amorphous insulators on GaN and silicon carbide", "design": {"channel": "4H-SiC", "host": "Al", "guest": "B", "share": 0.4, "nitrogen": 0.2}, "what": "one periodic stack of amorphous Al₀.₆B₀.₄O₁.₀₉N₀.₂₇ and 4H-SiC(0001), with two interfaces", "formula": "Al31B21C120H24N16O66Si120", "method": "Quenched from the melt with the learned potential PET-MAD, and partly relaxed in r²SCAN with the channel's inner planes held. The barriers use this stack's line-up, HSE06 edges for the channel, and dielectric-dependent PBE0 edges for the vibrating glass. The channel is two mirrored halves, whose backs are capped with hydrogen and face each other across a gap.", "check_against_measurements": {"summary": "Barriers for holes were compared with 18 photoemission values from three groups, mostly of simple oxides on GaN. A change of insulator within one group's values was 0.63 eV off, against 1.03 eV for predicting no change, but among the metal oxides alone it was hardly better than predicting no change. Barriers for electrons failed the same check (1.6 eV off, no better than no change), and oxynitrides, the interface's own dipole and the other properties are unchecked.", "properties": {"barrier for holes": {"bar": "missed, with an error in a change of 0.63 eV, where 0.5 was allowed and predicting no change gives 1.03", "least_change_taken_as_resolved": "0.65 eV"}}, "failed": {"barrier for electrons": "an error in a change of 1.63 eV, against a bar of 0.50 and 1.60 for predicting no change"}}, "known_limit": "Against 12 measured cases on GaN and SiC, ten of this method's conduction edges were within about 0.8 eV, as often high as low. MgO's was about 3 eV too low, and that of an oxide of Al and Ti 1.5 eV too high. So a change in the barrier for electrons between insulators was no better than predicting none.", "caveats": ["By our own rule, a cell is partly crystallised if its cations' strongest Bragg peak is over half a perfect crystal's. Glassy ones have 0.15 to 0.4 of it, and some lie between.", "The hybrid's gaps of these glasses can miss those of real films by about 2 eV either way. Silica's is 9.9 eV against a measured 8.9 (Afanas'ev and Stesmans, 2000), and MgO's barriers on GaN are 2.3 eV for holes and 0.1 for electrons, against a measured 1.2 and 2.8 (Supardan and colleagues, 2019)."], "against_photoemission": "This very pair wasn't compared. In the check's Al₂O₃ on 4H-SiC, the insulator's conduction edge over the channel's valence edge is 0.82 eV below one group's measured value, and the barrier for holes is 0.71 eV above one group's measured value. Nitrogen moves the valence edge, and this design may miss by another amount.", "quench_ps": 13.8, "partly_crystallised": false, "strongest_bragg_peak_of_the_cations": 0.204, "barriers_ev": {"electrons": 1.296, "holes": 2.589}, "r2scan_gap_at_one_k_point_ev": 2.985, "largest_force_left_ev_angstrom": 0.077, "structure_from_learned_potential": {"lattice_angstrom": [[9.228, 5.328, 0.0], [-9.228, 5.328, 0.0], [0.0, 0.0, 45.278]], "sites_fractional": [["Si", 0.0062, 0.4999, 0.6032], ["Si", 0.17, 0.8382, 0.6051], ["Si", 0.0013, 0.0039, 0.6056], ["Si", 0.1708, 0.3339, 0.6064], ["Si", 0.3374, 0.6698, 0.6054], ["Si", 0.3342, 0.1713, 0.6055], ["Si", 0.5034, 0.5039, 0.605], ["Si", 0.6687, 0.8399, 0.6066], ["Si", 0.5011, 0.0031, 0.6051], ["Si", 0.6631, 0.334, 0.6063], ["Si", 0.8377, 0.6739, 0.6025], ["Si", 0.8326, 0.169, 0.6053], ["C", 0.17, 0.6708, 0.5914], ["C", 0.3353, 0.0042, 0.5916], ["C", 0.1672, 0.1668, 0.5913], ["C", 0.3353, 0.5019, 0.5917], ["C", 0.5033, 0.8372, 0.5915], ["C", 0.5001, 0.3364, 0.5911], ["C", 0.6684, 0.6723, 0.5915], ["C", 0.8345, 0.0016, 0.5917], ["C", 0.6669, 0.1703, 0.5915], ["C", 0.835, 0.5015, 0.5926], ["C", 0.0042, 0.8394, 0.5908], ["C", 0.0023, 0.3323, 0.5909], ["Si", 0.1676, 0.6676, 0.5496], ["Si", 0.3338, 0.0009, 0.5498], ["Si", 0.1666, 0.1665, 0.5498], ["Si", 0.3334, 0.4999, 0.55], ["Si", 0.501, 0.8341, 0.5498], ["Si", 0.4996, 0.3335, 0.5496], ["Si", 0.6663, 0.668, 0.5496], ["Si", 0.8333, 1.0, 0.5499], ["Si", 0.6665, 0.1673, 0.5498], ["Si", 0.8332, 0.4995, 0.5498], ["Si", 0.0011, 0.8351, 0.5493], ["Si", 0.0005, 0.3325, 0.5496], ["C", 0.1667, 0.5, 0.5358], ["C", 0.3333, 0.8333, 0.5358], ["C", 0.1667, 1.0, 0.5358], ["C", 0.3333, 0.3333, 0.5358], ["C", 0.5, 0.6667, 0.5358], ["C", 0.5, 0.1667, 0.5358], ["C", 0.6667, 0.5, 0.5358], ["C", 0.8333, 0.8333, 0.5358], ["C", 0.6667, 1.0, 0.5358], ["C", 0.8333, 0.3333, 0.5358], ["C", 0.0, 0.6667, 0.5358], ["C", 0.0, 0.1667, 0.5358], ["Si", 0.1667, 0.5, 0.494], ["Si", 0.3333, 0.8333, 0.494], ["Si", 0.1667, 1.0, 0.494], ["Si", 0.3333, 0.3333, 0.494], ["Si", 0.5, 0.6667, 0.494], ["Si", 0.5, 0.1667, 0.494], ["Si", 0.6667, 0.5, 0.494], ["Si", 0.8333, 0.8333, 0.494], ["Si", 0.6667, 1.0, 0.494], ["Si", 0.8333, 0.3333, 0.494], ["Si", 0.0, 0.6667, 0.494], ["Si", 0.0, 0.1667, 0.494], ["C", 0.1667, 0.6667, 0.4801], ["C", 0.3333, 0.0, 0.4801], ["C", 0.1667, 0.1667, 0.4801], ["C", 0.3333, 0.5, 0.4801], ["C", 0.5, 0.8333, 0.4801], ["C", 0.5, 0.3333, 0.4801], ["C", 0.6667, 0.6667, 0.4801], ["C", 0.8333, 0.0, 0.4801], ["C", 0.6667, 0.1667, 0.4801], ["C", 0.8333, 0.5, 0.4801], ["C", 0.0, 0.8333, 0.4801], ["C", 0.0, 0.3333, 0.4801], ["Si", 0.1667, 0.6667, 0.4384], ["Si", 0.3333, 0.0, 0.4384], ["Si", 0.1667, 0.1667, 0.4384], ["Si", 0.3333, 0.5, 0.4384], ["Si", 0.5, 0.8333, 0.4384], ["Si", 0.5, 0.3333, 0.4384], ["Si", 0.6667, 0.6667, 0.4384], ["Si", 0.8333, 0.0, 0.4384], ["Si", 0.6667, 0.1667, 0.4384], ["Si", 0.8333, 0.5, 0.4384], ["Si", 0.0, 0.8333, 0.4384], ["Si", 0.0, 0.3333, 0.4384], ["C", 1.0, 0.5, 0.4246], ["C", 0.1667, 0.8333, 0.4246], ["C", 0.0, 0.0, 0.4246], ["C", 0.1667, 0.3333, 0.4246], ["C", 0.3333, 0.6667, 0.4246], ["C", 0.3333, 0.1667, 0.4246], ["C", 0.5, 0.5, 0.4246], ["C", 0.6667, 0.8333, 0.4246], ["C", 0.5, 1.0, 0.4246], ["C", 0.6667, 0.3333, 0.4246], ["C", 0.8333, 0.6667, 0.4246], ["C", 0.8333, 0.1667, 0.4246], ["Si", 1.0, 0.5, 0.3828], ["Si", 0.1667, 0.8333, 0.3828], ["Si", 0.0, 0.0, 0.3828], ["Si", 0.1667, 0.3333, 0.3828], ["Si", 0.3333, 0.6667, 0.3828], ["Si", 0.3333, 0.1667, 0.3828], ["Si", 0.5, 0.5, 0.3828], ["Si", 0.6667, 0.8333, 0.3828], ["Si", 0.5, 1.0, 0.3828], ["Si", 0.6667, 0.3333, 0.3828], ["Si", 0.8333, 0.6667, 0.3828], ["Si", 0.8333, 0.1667, 0.3828], ["C", 0.1667, 0.6667, 0.3689], ["C", 0.3333, 0.0, 0.3689], ["C", 0.1667, 0.1667, 0.3689], ["C", 0.3333, 0.5, 0.3689], ["C", 0.5, 0.8333, 0.3689], ["C", 0.5, 0.3333, 0.3689], ["C", 0.6667, 0.6667, 0.3689], ["C", 0.8333, 0.0, 0.3689], ["C", 0.6667, 0.1667, 0.3689], ["C", 0.8333, 0.5, 0.3689], ["C", 0.0, 0.8333, 0.3689], ["C", 0.0, 0.3333, 0.3689], ["H", 0.1667, 0.6667, 0.3452], ["H", 0.3333, 0.0, 0.3452], ["H", 0.1667, 0.1667, 0.3452], ["H", 0.3333, 0.5, 0.3452], ["H", 0.5, 0.8333, 0.3452], ["H", 0.5, 0.3333, 0.3452], ["H", 0.6667, 0.6667, 0.3452], ["H", 0.8333, 0.0, 0.3452], ["H", 0.6667, 0.1667, 0.3452], ["H", 0.8333, 0.5, 0.3452], ["H", 0.0, 0.8333, 0.3452], ["H", 0.0, 0.3333, 0.3452], ["Si", 0.0062, 0.5099, 0.0012], ["Si", 0.1654, 0.8333, 0.0002], ["Si", 0.9967, 0.0057, 0.9997], ["Si", 0.1632, 0.3359, 0.0003], ["Si", 0.3404, 0.6701, 0.0004], ["Si", 0.3287, 0.1696, 0.9989], ["Si", 0.5031, 0.5048, 0.9996], ["Si", 0.6726, 0.8445, 0.0003], ["Si", 0.4968, 0.0015, 0.0005], ["Si", 0.6679, 0.3386, 0.9998], ["Si", 0.834, 0.6704, 0.9998], ["Si", 0.828, 0.1731, 0.9988], ["C", 0.1736, 0.6726, 0.0149], ["C", 0.3301, 0.0031, 0.013], ["C", 0.164, 0.1703, 0.0139], ["C", 0.3336, 0.4994, 0.0135], ["C", 0.5031, 0.8374, 0.0144], ["C", 0.4996, 0.3363, 0.0127], ["C", 0.6677, 0.6725, 0.0136], ["C", 0.8341, 0.0093, 0.0142], ["C", 0.6638, 0.1708, 0.0139], ["C", 0.8352, 0.5044, 0.0141], ["C", 0.9998, 0.8377, 0.0132], ["C", 0.9981, 0.3373, 0.0132], ["Si", 0.1682, 0.6679, 0.056], ["Si", 0.3325, 0.0005, 0.0552], ["Si", 0.166, 0.1671, 0.0555], ["Si", 0.3334, 0.4995, 0.0555], ["Si", 0.5007, 0.8339, 0.0557], ["Si", 0.4999, 0.3338, 0.0551], ["Si", 0.6668, 0.6677, 0.0554], ["Si", 0.8333, 0.0018, 0.0556], ["Si", 0.6664, 0.1675, 0.0555], ["Si", 0.8336, 0.5007, 0.0556], ["Si", 0.9998, 0.834, 0.0552], ["Si", 0.9993, 0.3335, 0.0554], ["C", 0.1667, 0.5, 0.0694], ["C", 0.3333, 0.8333, 0.0694], ["C", 0.1667, 1.0, 0.0694], ["C", 0.3333, 0.3333, 0.0694], ["C", 0.5, 0.6667, 0.0694], ["C", 0.5, 0.1667, 0.0694], ["C", 0.6667, 0.5, 0.0694], ["C", 0.8333, 0.8333, 0.0694], ["C", 0.6667, 1.0, 0.0694], ["C", 0.8333, 0.3333, 0.0694], ["C", 0.0, 0.6667, 0.0694], ["C", 0.0, 0.1667, 0.0694], ["Si", 0.1667, 0.5, 0.1112], ["Si", 0.3333, 0.8333, 0.1112], ["Si", 0.1667, 1.0, 0.1112], ["Si", 0.3333, 0.3333, 0.1112], ["Si", 0.5, 0.6667, 0.1112], ["Si", 0.5, 0.1667, 0.1112], ["Si", 0.6667, 0.5, 0.1112], ["Si", 0.8333, 0.8333, 0.1112], ["Si", 0.6667, 1.0, 0.1112], ["Si", 0.8333, 0.3333, 0.1112], ["Si", 0.0, 0.6667, 0.1112], ["Si", 0.0, 0.1667, 0.1112], ["C", 0.1667, 0.6667, 0.1251], ["C", 0.3333, 0.0, 0.1251], ["C", 0.1667, 0.1667, 0.1251], ["C", 0.3333, 0.5, 0.1251], ["C", 0.5, 0.8333, 0.1251], ["C", 0.5, 0.3333, 0.1251], ["C", 0.6667, 0.6667, 0.1251], ["C", 0.8333, 0.0, 0.1251], ["C", 0.6667, 0.1667, 0.1251], ["C", 0.8333, 0.5, 0.1251], ["C", 0.0, 0.8333, 0.1251], ["C", 0.0, 0.3333, 0.1251], ["Si", 0.1667, 0.6667, 0.1668], ["Si", 0.3333, 0.0, 0.1668], ["Si", 0.1667, 0.1667, 0.1668], ["Si", 0.3333, 0.5, 0.1668], ["Si", 0.5, 0.8333, 0.1668], ["Si", 0.5, 0.3333, 0.1668], ["Si", 0.6667, 0.6667, 0.1668], ["Si", 0.8333, 0.0, 0.1668], ["Si", 0.6667, 0.1667, 0.1668], ["Si", 0.8333, 0.5, 0.1668], ["Si", 0.0, 0.8333, 0.1668], ["Si", 0.0, 0.3333, 0.1668], ["C", 1.0, 0.5, 0.1806], ["C", 0.1667, 0.8333, 0.1806], ["C", 0.0, 0.0, 0.1806], ["C", 0.1667, 0.3333, 0.1806], ["C", 0.3333, 0.6667, 0.1806], ["C", 0.3333, 0.1667, 0.1806], ["C", 0.5, 0.5, 0.1806], ["C", 0.6667, 0.8333, 0.1806], ["C", 0.5, 1.0, 0.1806], ["C", 0.6667, 0.3333, 0.1806], ["C", 0.8333, 0.6667, 0.1806], ["C", 0.8333, 0.1667, 0.1806], ["Si", 1.0, 0.5, 0.2224], ["Si", 0.1667, 0.8333, 0.2224], ["Si", 0.0, 0.0, 0.2224], ["Si", 0.1667, 0.3333, 0.2224], ["Si", 0.3333, 0.6667, 0.2224], ["Si", 0.3333, 0.1667, 0.2224], ["Si", 0.5, 0.5, 0.2224], ["Si", 0.6667, 0.8333, 0.2224], ["Si", 0.5, 1.0, 0.2224], ["Si", 0.6667, 0.3333, 0.2224], ["Si", 0.8333, 0.6667, 0.2224], ["Si", 0.8333, 0.1667, 0.2224], ["C", 0.1667, 0.6667, 0.2364], ["C", 0.3333, 0.0, 0.2364], ["C", 0.1667, 0.1667, 0.2364], ["C", 0.3333, 0.5, 0.2364], ["C", 0.5, 0.8333, 0.2364], ["C", 0.5, 0.3333, 0.2364], ["C", 0.6667, 0.6667, 0.2364], ["C", 0.8333, 0.0, 0.2364], ["C", 0.6667, 0.1667, 0.2364], ["C", 0.8333, 0.5, 0.2364], ["C", 0.0, 0.8333, 0.2364], ["C", 0.0, 0.3333, 0.2364], ["H", 0.1667, 0.6667, 0.26], ["H", 0.3333, 0.0, 0.26], ["H", 0.1667, 0.1667, 0.26], ["H", 0.3333, 0.5, 0.26], ["H", 0.5, 0.8333, 0.26], ["H", 0.5, 0.3333, 0.26], ["H", 0.6667, 0.6667, 0.26], ["H", 0.8333, 0.0, 0.26], ["H", 0.6667, 0.1667, 0.26], ["H", 0.8333, 0.5, 0.26], ["H", 0.0, 0.8333, 0.26], ["H", 0.0, 0.3333, 0.26], ["B", 0.0082, 0.5093, 0.6657], ["N", 0.799, 0.8513, 0.7818], ["Al", 0.1032, 0.4427, 0.9401], ["O", 0.662, 0.5408, 0.8533], ["B", 0.7753, 0.947, 0.861], ["Al", 0.8372, 0.028, 0.6625], ["O", 0.4948, 0.0022, 0.6408], ["O", 0.8209, 0.1549, 0.6408], ["N", 0.6528, 0.6365, 0.7481], ["B", 0.3593, 0.2853, 0.8987], ["B", 0.8186, 0.6077, 0.6617], ["O", 0.5238, 0.5219, 0.9624], ["O", 0.8033, 0.2568, 0.8471], ["B", 0.6636, 0.9793, 0.7228], ["O", 0.6466, 0.8764, 0.7443], ["O", 0.5232, 0.512, 0.6409], ["Al", 0.6102, 0.9778, 0.9411], ["N", 0.2312, 0.1432, 0.6991], ["N", 0.3323, 0.3623, 0.7375], ["Al", 0.1199, 0.962, 0.8282], ["O", 0.6412, 0.6496, 0.9172], ["Al", 0.5232, 0.6843, 0.9443], ["O", 0.0309, 0.4846, 0.6386], ["Al", 0.31, 0.7338, 0.9084], ["O", 0.4997, 0.1136, 0.6855], ["B", 0.8591, 0.7867, 0.8013], ["N", 0.1133, 0.4013, 0.8586], ["O", 0.8503, 0.699, 0.6385], ["B", 0.2588, 0.862, 0.8724], ["O", 0.2528, 0.5366, 0.9139], ["O", 0.6753, 0.3553, 0.963], ["O", 0.4929, 0.9924, 0.9652], ["B", 0.3476, 0.2718, 0.7146], ["O", 0.3625, 0.6604, 0.9649], ["O", 0.2398, 0.7204, 0.8706], ["O", 0.2201, 0.2539, 0.9097], ["O", 0.8071, 0.1808, 0.9625], ["O", 0.1615, 0.6513, 0.8146], ["O", 0.6715, 0.3393, 0.8204], ["O", 0.9132, 0.6243, 0.7331], ["O", 0.7526, 0.0277, 0.6991], ["N", 0.5072, 0.6161, 0.6885], ["O", 0.4687, 0.8773, 0.6861], ["Al", 0.4906, 0.2553, 0.6658], ["Al", 0.9491, 0.2298, 0.8518], ["N", 0.9845, 0.0148, 0.9616], ["O", 0.6718, 0.8539, 0.6444], ["Al", 0.8153, 0.0089, 0.8035], ["O", 0.5503, 0.1602, 0.858], ["O", 0.7012, 0.5661, 0.6781], ["Al", 0.7984, 0.5268, 0.8326], ["O", 0.029, 0.4519, 0.6916], ["B", 0.3273, 0.3356, 0.7682], ["Al", 0.5929, 0.2286, 0.7195], ["B", 0.5735, 0.5674, 0.6687], ["O", 0.4277, 0.2176, 0.9065], ["Al", 0.8244, 0.2896, 0.7683], ["B", 0.8452, 0.9184, 0.9485], ["O", 0.9382, 0.5527, 0.8597], ["Al", 0.4862, 0.7451, 0.6669], ["O", 0.7403, 0.1071, 0.7845], ["Al", 0.2931, 0.9462, 0.7707], ["O", 0.8945, 0.0685, 0.8713], ["O", 0.8272, 0.6622, 0.9639], ["O", 0.3503, 0.6769, 0.6407], ["O", 0.6048, 0.0644, 0.7335], ["Al", 0.1162, 0.5671, 0.8474], ["Al", 0.8905, 0.49, 0.7078], ["B", 0.0866, 0.6734, 0.9503], ["Al", 0.109, 0.4146, 0.7646], ["O", 0.994, 0.1674, 0.6834], ["N", 0.8571, 0.6421, 0.7973], ["Al", 0.7715, 0.2963, 0.9365], ["O", 0.9468, 0.3707, 0.9157], ["O", 0.9759, 0.4439, 0.7828], ["B", 0.2084, 0.02, 0.7159], ["Al", 0.0572, 0.6842, 0.7912], ["N", 0.941, 0.5985, 0.6737], ["Al", 0.5086, 0.5193, 0.7219], ["O", 0.1865, 0.1461, 0.8205], ["O", 0.3329, 0.181, 0.6421], ["O", 0.4232, 0.3276, 0.7861], ["N", 0.1507, 0.7449, 0.7535], ["O", 0.1926, 0.3168, 0.7839], ["B", 0.7008, 0.781, 0.7571], ["Al", 0.1466, 0.1757, 0.6652], ["B", 0.7336, 0.7835, 0.9034], ["O", 0.9294, 0.8673, 0.8259], ["B", 0.487, 0.9941, 0.6711], ["O", 0.1503, 0.8054, 0.9638], ["O", 0.6444, 0.3313, 0.6419], ["Al", 0.6881, 0.5282, 0.9423], ["N", 0.0981, 0.8637, 0.7093], ["N", 0.0322, 0.5333, 0.9638], ["N", 0.6858, 0.3464, 0.7575], ["O", 0.2974, 0.0487, 0.7402], ["O", 0.9566, 0.284, 0.7417], ["O", 0.2539, 0.5804, 0.7535], ["B", 0.0605, 0.7514, 0.7313], ["Al", 0.5636, 0.9921, 0.7701], ["B", 0.6728, 0.24, 0.843], ["O", 0.1714, 0.8476, 0.6411], ["O", 0.1494, 0.3275, 0.9621], ["O", 0.7074, 0.8132, 0.876], ["O", 0.4703, 0.0806, 0.7859], ["N", 0.6919, 0.8627, 0.9612], ["O", 0.773, 0.3061, 0.7038], ["Al", 0.9383, 0.5225, 0.8992], ["O", 0.9968, 0.0114, 0.6432], ["Al", 0.237, 0.4109, 0.8858], ["O", 0.1555, 0.8889, 0.7971], ["B", 0.5405, 0.4796, 0.8657], ["B", 0.269, 0.7113, 0.7567], ["Al", 0.9143, 0.2483, 0.7033], ["B", 0.1248, 0.2118, 0.8072], ["Al", 0.5493, 0.2709, 0.7881], ["O", 0.9821, 0.1763, 0.8131], ["O", 0.1823, 0.3215, 0.6415], ["O", 0.3903, 0.8351, 0.7675], ["N", 0.4106, 0.4103, 0.8784], ["Al", 0.7592, 0.5542, 0.7606], ["O", 0.0993, 0.6737, 0.9189], ["O", 0.6429, 0.1298, 0.9171], ["Al", 0.0722, 0.7978, 0.6721], ["O", 0.3044, 0.172, 0.9635], ["O", 0.3533, 0.9264, 0.8964], ["O", 0.7682, 0.4635, 0.9152], ["Al", 0.1566, 0.1683, 0.9464], ["O", 0.8473, 0.8879, 0.9191], ["O", 0.1955, 0.9222, 0.858], ["N", 0.4988, 0.3365, 0.7041], ["O", 0.4955, 0.8084, 0.9198], ["Al", 0.4984, 0.111, 0.8944], ["O", 0.7117, 0.9487, 0.835]]}, "structure_after_r2scan": {"lattice_angstrom": [[9.228, 5.328, 0.0], [-9.228, 5.328, 0.0], [0.0, 0.0, 45.278]], "sites_fractional": [["Si", 0.0068, 0.4962, 0.6037], ["Si", 0.1692, 0.8333, 0.6051], ["Si", 0.0004, 0.9993, 0.6049], ["Si", 0.1697, 0.3294, 0.6065], ["Si", 0.3364, 0.6653, 0.6052], ["Si", 0.3332, 0.1667, 0.6051], ["Si", 0.5019, 0.4993, 0.6044], ["Si", 0.6675, 0.835, 0.6062], ["Si", 0.4998, 0.9979, 0.6049], ["Si", 0.662, 0.329, 0.6062], ["Si", 0.8378, 0.6706, 0.6034], ["Si", 0.8315, 0.1646, 0.6054], ["C", 0.1695, 0.6669, 0.5913], ["C", 0.3344, 1.0, 0.5916], ["C", 0.1665, 0.1631, 0.5911], ["C", 0.3342, 0.4978, 0.5915], ["C", 0.5024, 0.8333, 0.5913], ["C", 0.4996, 0.3326, 0.591], ["C", 0.6689, 0.6685, 0.5918], ["C", 0.8336, 0.9981, 0.5916], ["C", 0.6661, 0.1661, 0.5916], ["C", 0.8349, 0.4986, 0.5933], ["C", 0.003, 0.8348, 0.591], ["C", 0.0011, 0.3285, 0.5911], ["Si", 0.1676, 0.6669, 0.5496], ["Si", 0.3334, 0.0001, 0.5498], ["Si", 0.1665, 0.166, 0.5497], ["Si", 0.333, 0.4991, 0.5499], ["Si", 0.5009, 0.8334, 0.5497], ["Si", 0.4994, 0.3327, 0.5496], ["Si", 0.6667, 0.6676, 0.5497], ["Si", 0.8331, 0.9994, 0.5498], ["Si", 0.6664, 0.1666, 0.5499], ["Si", 0.8333, 0.4991, 0.5501], ["Si", 0.0009, 0.8342, 0.5494], ["Si", 0.0003, 0.3318, 0.5497], ["C", 0.1667, 0.5, 0.5358], ["C", 0.3333, 0.8333, 0.5358], ["C", 0.1667, 1.0, 0.5358], ["C", 0.3333, 0.3333, 0.5358], ["C", 0.5, 0.6667, 0.5358], ["C", 0.5, 0.1667, 0.5358], ["C", 0.6667, 0.5, 0.5358], ["C", 0.8333, 0.8333, 0.5358], ["C", 0.6667, 1.0, 0.5358], ["C", 0.8333, 0.3333, 0.5358], ["C", 0.0, 0.6667, 0.5358], ["C", 0.0, 0.1667, 0.5358], ["Si", 0.1667, 0.5, 0.494], ["Si", 0.3333, 0.8333, 0.494], ["Si", 0.1667, 1.0, 0.494], ["Si", 0.3333, 0.3333, 0.494], ["Si", 0.5, 0.6667, 0.494], ["Si", 0.5, 0.1667, 0.494], ["Si", 0.6667, 0.5, 0.494], ["Si", 0.8333, 0.8333, 0.494], ["Si", 0.6667, 1.0, 0.494], ["Si", 0.8333, 0.3333, 0.494], ["Si", 0.0, 0.6667, 0.494], ["Si", 0.0, 0.1667, 0.494], ["C", 0.1667, 0.6667, 0.4801], ["C", 0.3333, 0.0, 0.4801], ["C", 0.1667, 0.1667, 0.4801], ["C", 0.3333, 0.5, 0.4801], ["C", 0.5, 0.8333, 0.4801], ["C", 0.5, 0.3333, 0.4801], ["C", 0.6667, 0.6667, 0.4801], ["C", 0.8333, 0.0, 0.4801], ["C", 0.6667, 0.1667, 0.4801], ["C", 0.8333, 0.5, 0.4801], ["C", 0.0, 0.8333, 0.4801], ["C", 0.0, 0.3333, 0.4801], ["Si", 0.1667, 0.6667, 0.4384], ["Si", 0.3333, 0.0, 0.4384], ["Si", 0.1667, 0.1667, 0.4384], ["Si", 0.3333, 0.5, 0.4384], ["Si", 0.5, 0.8333, 0.4384], ["Si", 0.5, 0.3333, 0.4384], ["Si", 0.6667, 0.6667, 0.4384], ["Si", 0.8333, 0.0, 0.4384], ["Si", 0.6667, 0.1667, 0.4384], ["Si", 0.8333, 0.5, 0.4384], ["Si", 0.0, 0.8333, 0.4384], ["Si", 0.0, 0.3333, 0.4384], ["C", 1.0, 0.5, 0.4246], ["C", 0.1667, 0.8333, 0.4246], ["C", 0.0, 0.0, 0.4246], ["C", 0.1667, 0.3333, 0.4246], ["C", 0.3333, 0.6667, 0.4246], ["C", 0.3333, 0.1667, 0.4246], ["C", 0.5, 0.5, 0.4246], ["C", 0.6667, 0.8333, 0.4246], ["C", 0.5, 1.0, 0.4246], ["C", 0.6667, 0.3333, 0.4246], ["C", 0.8333, 0.6667, 0.4246], ["C", 0.8333, 0.1667, 0.4246], ["Si", 1.0, 0.5, 0.3828], ["Si", 0.1667, 0.8333, 0.3828], ["Si", 0.0, 0.0, 0.3828], ["Si", 0.1667, 0.3333, 0.3828], ["Si", 0.3333, 0.6667, 0.3828], ["Si", 0.3333, 0.1667, 0.3828], ["Si", 0.5, 0.5, 0.3828], ["Si", 0.6667, 0.8333, 0.3828], ["Si", 0.5, 1.0, 0.3828], ["Si", 0.6667, 0.3333, 0.3828], ["Si", 0.8333, 0.6667, 0.3828], ["Si", 0.8333, 0.1667, 0.3828], ["C", 0.1667, 0.6667, 0.3689], ["C", 0.3333, 0.0, 0.3689], ["C", 0.1667, 0.1667, 0.3689], ["C", 0.3333, 0.5, 0.3689], ["C", 0.5, 0.8333, 0.3689], ["C", 0.5, 0.3333, 0.3689], ["C", 0.6667, 0.6667, 0.3689], ["C", 0.8333, 0.0, 0.3689], ["C", 0.6667, 0.1667, 0.3689], ["C", 0.8333, 0.5, 0.3689], ["C", 0.0, 0.8333, 0.3689], ["C", 0.0, 0.3333, 0.3689], ["H", 0.1667, 0.6667, 0.3452], ["H", 0.3333, 0.0, 0.3452], ["H", 0.1667, 0.1667, 0.3452], ["H", 0.3333, 0.5, 0.3452], ["H", 0.5, 0.8333, 0.3452], ["H", 0.5, 0.3333, 0.3452], ["H", 0.6667, 0.6667, 0.3452], ["H", 0.8333, 0.0, 0.3452], ["H", 0.6667, 0.1667, 0.3452], ["H", 0.8333, 0.5, 0.3452], ["H", 0.0, 0.8333, 0.3452], ["H", 0.0, 0.3333, 0.3452], ["Si", 0.0046, 0.5064, 0.0012], ["Si", 0.1634, 0.8297, 0.0], ["Si", 0.9942, 0.0013, 0.9997], ["Si", 0.1616, 0.3323, 0.0005], ["Si", 0.3387, 0.6669, 0.0004], ["Si", 0.3271, 0.1662, 0.999], ["Si", 0.501, 0.501, 1.0], ["Si", 0.6703, 0.841, 0.0004], ["Si", 0.4951, 0.9981, 0.0005], ["Si", 0.6656, 0.3346, 0.0001], ["Si", 0.8318, 0.6664, 0.9999], ["Si", 0.8266, 0.1704, 0.9989], ["C", 0.1722, 0.6699, 0.0148], ["C", 0.3287, 0.9999, 0.0129], ["C", 0.1623, 0.1669, 0.0138], ["C", 0.3317, 0.4964, 0.0136], ["C", 0.5013, 0.8347, 0.0145], ["C", 0.4978, 0.333, 0.0129], ["C", 0.6661, 0.6696, 0.0137], ["C", 0.8324, 0.0062, 0.0141], ["C", 0.662, 0.1674, 0.014], ["C", 0.8335, 0.501, 0.0141], ["C", 0.9982, 0.8344, 0.0131], ["C", 0.997, 0.3344, 0.0133], ["Si", 0.1683, 0.6676, 0.0559], ["Si", 0.3322, 0.9998, 0.0551], ["Si", 0.1656, 0.1665, 0.0555], ["Si", 0.333, 0.4989, 0.0555], ["Si", 0.5004, 0.8334, 0.0557], ["Si", 0.4994, 0.333, 0.0552], ["Si", 0.6665, 0.6673, 0.0555], ["Si", 0.833, 0.0013, 0.0556], ["Si", 0.666, 0.1668, 0.0555], ["Si", 0.8333, 0.5001, 0.0556], ["Si", 0.9996, 0.8335, 0.0552], ["Si", 0.9991, 0.333, 0.0554], ["C", 0.1667, 0.5, 0.0694], ["C", 0.3333, 0.8333, 0.0694], ["C", 0.1667, 1.0, 0.0694], ["C", 0.3333, 0.3333, 0.0694], ["C", 0.5, 0.6667, 0.0694], ["C", 0.5, 0.1667, 0.0694], ["C", 0.6667, 0.5, 0.0694], ["C", 0.8333, 0.8333, 0.0694], ["C", 0.6667, 1.0, 0.0694], ["C", 0.8333, 0.3333, 0.0694], ["C", 0.0, 0.6667, 0.0694], ["C", 0.0, 0.1667, 0.0694], ["Si", 0.1667, 0.5, 0.1112], ["Si", 0.3333, 0.8333, 0.1112], ["Si", 0.1667, 1.0, 0.1112], ["Si", 0.3333, 0.3333, 0.1112], ["Si", 0.5, 0.6667, 0.1112], ["Si", 0.5, 0.1667, 0.1112], ["Si", 0.6667, 0.5, 0.1112], ["Si", 0.8333, 0.8333, 0.1112], ["Si", 0.6667, 1.0, 0.1112], ["Si", 0.8333, 0.3333, 0.1112], ["Si", 0.0, 0.6667, 0.1112], ["Si", 0.0, 0.1667, 0.1112], ["C", 0.1667, 0.6667, 0.1251], ["C", 0.3333, 0.0, 0.1251], ["C", 0.1667, 0.1667, 0.1251], ["C", 0.3333, 0.5, 0.1251], ["C", 0.5, 0.8333, 0.1251], ["C", 0.5, 0.3333, 0.1251], ["C", 0.6667, 0.6667, 0.1251], ["C", 0.8333, 0.0, 0.1251], ["C", 0.6667, 0.1667, 0.1251], ["C", 0.8333, 0.5, 0.1251], ["C", 0.0, 0.8333, 0.1251], ["C", 0.0, 0.3333, 0.1251], ["Si", 0.1667, 0.6667, 0.1668], ["Si", 0.3333, 0.0, 0.1668], ["Si", 0.1667, 0.1667, 0.1668], ["Si", 0.3333, 0.5, 0.1668], ["Si", 0.5, 0.8333, 0.1668], ["Si", 0.5, 0.3333, 0.1668], ["Si", 0.6667, 0.6667, 0.1668], ["Si", 0.8333, 0.0, 0.1668], ["Si", 0.6667, 0.1667, 0.1668], ["Si", 0.8333, 0.5, 0.1668], ["Si", 0.0, 0.8333, 0.1668], ["Si", 0.0, 0.3333, 0.1668], ["C", 1.0, 0.5, 0.1806], ["C", 0.1667, 0.8333, 0.1806], ["C", 0.0, 0.0, 0.1806], ["C", 0.1667, 0.3333, 0.1806], ["C", 0.3333, 0.6667, 0.1806], ["C", 0.3333, 0.1667, 0.1806], ["C", 0.5, 0.5, 0.1806], ["C", 0.6667, 0.8333, 0.1806], ["C", 0.5, 1.0, 0.1806], ["C", 0.6667, 0.3333, 0.1806], ["C", 0.8333, 0.6667, 0.1806], ["C", 0.8333, 0.1667, 0.1806], ["Si", 1.0, 0.5, 0.2224], ["Si", 0.1667, 0.8333, 0.2224], ["Si", 0.0, 0.0, 0.2224], ["Si", 0.1667, 0.3333, 0.2224], ["Si", 0.3333, 0.6667, 0.2224], ["Si", 0.3333, 0.1667, 0.2224], ["Si", 0.5, 0.5, 0.2224], ["Si", 0.6667, 0.8333, 0.2224], ["Si", 0.5, 1.0, 0.2224], ["Si", 0.6667, 0.3333, 0.2224], ["Si", 0.8333, 0.6667, 0.2224], ["Si", 0.8333, 0.1667, 0.2224], ["C", 0.1667, 0.6667, 0.2364], ["C", 0.3333, 0.0, 0.2364], ["C", 0.1667, 0.1667, 0.2364], ["C", 0.3333, 0.5, 0.2364], ["C", 0.5, 0.8333, 0.2364], ["C", 0.5, 0.3333, 0.2364], ["C", 0.6667, 0.6667, 0.2364], ["C", 0.8333, 0.0, 0.2364], ["C", 0.6667, 0.1667, 0.2364], ["C", 0.8333, 0.5, 0.2364], ["C", 0.0, 0.8333, 0.2364], ["C", 0.0, 0.3333, 0.2364], ["H", 0.1667, 0.6667, 0.26], ["H", 0.3333, 0.0, 0.26], ["H", 0.1667, 0.1667, 0.26], ["H", 0.3333, 0.5, 0.26], ["H", 0.5, 0.8333, 0.26], ["H", 0.5, 0.3333, 0.26], ["H", 0.6667, 0.6667, 0.26], ["H", 0.8333, 0.0, 0.26], ["H", 0.6667, 0.1667, 0.26], ["H", 0.8333, 0.5, 0.26], ["H", 0.0, 0.8333, 0.26], ["H", 0.0, 0.3333, 0.26], ["B", 0.0037, 0.4935, 0.6659], ["N", 0.79, 0.8271, 0.7807], ["Al", 0.0936, 0.4305, 0.9402], ["O", 0.6536, 0.5206, 0.8529], ["B", 0.768, 0.926, 0.8597], ["Al", 0.8337, 0.0161, 0.6618], ["O", 0.4915, 0.9914, 0.6406], ["O", 0.8184, 0.1462, 0.6409], ["N", 0.6375, 0.6109, 0.7478], ["B", 0.3515, 0.2698, 0.8981], ["B", 0.8091, 0.5858, 0.6617], ["O", 0.5211, 0.5156, 0.9628], ["O", 0.7993, 0.2395, 0.8443], ["B", 0.6544, 0.9586, 0.7221], ["O", 0.6372, 0.8542, 0.7432], ["O", 0.5206, 0.505, 0.6402], ["Al", 0.6021, 0.9657, 0.9409], ["N", 0.2208, 0.1206, 0.698], ["N", 0.3167, 0.3364, 0.7365], ["Al", 0.1082, 0.9327, 0.826], ["O", 0.6379, 0.6402, 0.9177], ["Al", 0.5199, 0.6761, 0.9446], ["O", 0.037, 0.4805, 0.6387], ["Al", 0.3028, 0.7191, 0.9079], ["O", 0.4928, 0.0977, 0.6852], ["B", 0.8489, 0.7605, 0.8003], ["N", 0.1059, 0.381, 0.858], ["O", 0.8557, 0.695, 0.6406], ["B", 0.2517, 0.8424, 0.871], ["O", 0.2436, 0.5225, 0.9138], ["O", 0.6709, 0.348, 0.9633], ["O", 0.4899, 0.9855, 0.9653], ["B", 0.3363, 0.2477, 0.7138], ["O", 0.3626, 0.6565, 0.965], ["O", 0.2323, 0.7004, 0.8698], ["O", 0.2135, 0.2396, 0.9097], ["O", 0.8064, 0.1787, 0.9628], ["O", 0.1472, 0.6232, 0.8135], ["O", 0.658, 0.3165, 0.82], ["O", 0.8976, 0.6002, 0.7322], ["O", 0.7492, 0.0124, 0.6991], ["N", 0.4979, 0.5981, 0.6883], ["O", 0.4693, 0.8648, 0.6858], ["Al", 0.4866, 0.2404, 0.6653], ["Al", 0.9428, 0.2105, 0.8504], ["N", 0.9802, 0.0082, 0.9615], ["O", 0.6708, 0.8443, 0.6442], ["Al", 0.8045, 0.9852, 0.8019], ["O", 0.5469, 0.1344, 0.8574], ["O", 0.6911, 0.5475, 0.6776], ["Al", 0.7884, 0.5051, 0.8322], ["O", 0.0193, 0.4307, 0.6916], ["B", 0.3149, 0.3114, 0.7672], ["Al", 0.5814, 0.2065, 0.7196], ["B", 0.566, 0.5522, 0.6684], ["O", 0.4188, 0.1992, 0.9048], ["Al", 0.8126, 0.2656, 0.7672], ["B", 0.841, 0.9131, 0.9483], ["O", 0.9292, 0.5336, 0.8596], ["Al", 0.4834, 0.7312, 0.6665], ["O", 0.7273, 0.0833, 0.7836], ["Al", 0.2777, 0.9183, 0.7688], ["O", 0.8859, 0.0493, 0.8697], ["O", 0.8237, 0.6562, 0.9641], ["O", 0.3495, 0.6687, 0.6403], ["O", 0.5935, 0.0416, 0.733], ["Al", 0.1069, 0.5458, 0.8469], ["Al", 0.88, 0.4672, 0.7073], ["B", 0.0844, 0.6668, 0.9502], ["Al", 0.0996, 0.3902, 0.7623], ["O", 0.9892, 0.152, 0.683], ["N", 0.844, 0.6146, 0.7962], ["Al", 0.7629, 0.2852, 0.9367], ["O", 0.9385, 0.36, 0.9158], ["O", 0.9667, 0.4282, 0.7793], ["B", 0.1958, 0.9951, 0.714], ["Al", 0.0409, 0.6455, 0.7886], ["N", 0.9292, 0.5751, 0.6734], ["Al", 0.4942, 0.4964, 0.7214], ["O", 0.1724, 0.1166, 0.8179], ["O", 0.331, 0.1732, 0.6418], ["O", 0.4107, 0.3031, 0.785], ["N", 0.1393, 0.7187, 0.7506], ["O", 0.1815, 0.2947, 0.783], ["B", 0.6901, 0.7568, 0.7562], ["Al", 0.1424, 0.1633, 0.6645], ["B", 0.7296, 0.7725, 0.9035], ["O", 0.918, 0.8384, 0.8251], ["B", 0.4832, 0.9799, 0.6707], ["O", 0.1461, 0.7992, 0.9636], ["O", 0.6419, 0.3222, 0.642], ["Al", 0.6847, 0.5205, 0.9428], ["N", 0.0812, 0.8401, 0.7072], ["N", 0.0311, 0.528, 0.9638], ["N", 0.6714, 0.3201, 0.7572], ["O", 0.2861, 0.0216, 0.7382], ["O", 0.9446, 0.2544, 0.7416], ["O", 0.245, 0.5565, 0.7516], ["B", 0.0469, 0.7281, 0.7292], ["Al", 0.5496, 0.9677, 0.7694], ["B", 0.6661, 0.2183, 0.8418], ["O", 0.1659, 0.8358, 0.6411], ["O", 0.1448, 0.32, 0.9623], ["O", 0.7031, 0.7948, 0.8755], ["O", 0.4541, 0.0536, 0.7851], ["N", 0.688, 0.8574, 0.9611], ["O", 0.7626, 0.2836, 0.7043], ["Al", 0.9314, 0.5118, 0.8994], ["O", 0.9938, 0.0004, 0.6426], ["Al", 0.2287, 0.3959, 0.8859], ["O", 0.1393, 0.8567, 0.7948], ["B", 0.5326, 0.4639, 0.8656], ["B", 0.258, 0.6871, 0.7544], ["Al", 0.9033, 0.2251, 0.7031], ["B", 0.1129, 0.1865, 0.8056], ["Al", 0.5345, 0.2439, 0.7879], ["O", 0.9711, 0.1533, 0.8117], ["O", 0.1794, 0.3117, 0.6415], ["O", 0.3776, 0.8098, 0.7662], ["N", 0.4027, 0.3967, 0.8785], ["Al", 0.7441, 0.528, 0.7599], ["O", 0.0956, 0.6641, 0.9187], ["O", 0.6358, 0.1177, 0.9171], ["Al", 0.0443, 0.7821, 0.6687], ["O", 0.302, 0.167, 0.9636], ["O", 0.3457, 0.9089, 0.895], ["O", 0.7619, 0.4543, 0.9153], ["Al", 0.1528, 0.1605, 0.9467], ["O", 0.8412, 0.8802, 0.919], ["O", 0.1892, 0.9011, 0.8559], ["N", 0.4888, 0.3173, 0.7039], ["O", 0.4888, 0.7963, 0.9195], ["Al", 0.4911, 0.0933, 0.8937], ["O", 0.7031, 0.9234, 0.8336]]}, "definitions": "The barrier for holes is the channel's valence edge less the insulator's, and that for electrons is the insulator's conduction edge less the channel's. By our own rule, the glass's valence edge passes over one filled level for every 20 anions, which in oxides usually puts it 0.2 to 0.7 eV under the highest, and with nitrogen can put it further. Its conduction edge passes over up to as many empty levels that are spread over fewer than ten atoms.", "run_times": ["r²SCAN and HSE06 on the channel's crystal (8 atoms): 8 s on 16 vCPUs (Intel Xeon).", "melt, quench and vibrations of the glass with PET-MAD, 6 runs (130 atoms): 1,960 to 3,435 s each on 4 vCPUs (AMD EPYC).", "r²SCAN relaxation of the glass in the DFT code, 6 runs (130 atoms): 309 to 910 s each on 16 vCPUs (Intel Xeon).", "levels of the glass in the DFT code, once with HSE06 and twice with dielectric-dependent PBE0, 6 runs (130 atoms): 255 to 357 s each on 16 vCPUs (Intel Xeon).", "melt and quench of the insulator on the channel with PET-MAD, 10 runs (302 atoms): 657 to 2,088 s each on 16 vCPUs (AMD EPYC, Intel Xeon).", "r²SCAN relaxation of the stack in the DFT code, 10 runs (398 atoms): 173 to 529 s each on 16 vCPUs (Intel Xeon)."]}